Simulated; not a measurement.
{"formula": "C14H14O3", "space_group": "P2_1", "property": "electric field gradients and quadrupole couplings", "method": {"name": "r²SCAN+rVV10", "program": "dft", "known_error": "In our tests on 74 crystals, 83 quadrupole couplings of various elements lay typically 10% from the measured ones, and within 25% four times in five, though small ones can be far off."}, "notes": ["The gradients are for atoms at rest. Vzz is the tensor's principal value of largest size. A coupling is the size of eQVzz/h, for the isotope's tabulated quadrupole moment Q (Stone, IAEA, INDC(NDS)-0833, 2021). A site's number counts its element's sites in the structure's order.", "Our tests had no ²H. Where water or a CH₃, NH₃ or NH₄ group turns, a measured coupling is an average, and can be far smaller.", "The remaining notes are on the crystal's structure and ground state.", "In a crystal of molecules, the gap in r²SCAN+rVV10 was typically 35 to 45% narrower than by G₀W₀ in our tests."], "caution": "Some of these results are doubtful; see the notes after them.", "structure": {"cell": {"a": 7.599, "b": 5.612, "c": 13.204, "beta": 93.52}, "sites": [["C", "2a", 0.0244, 0, 0.4039], ["C", "2a", 0.1242, 0.7888, 0.3627], ["C", "2a", 0.1468, 0.5613, 0], ["C", "2a", 0.1487, 0.6726, 0.1805], ["C", "2a", 0.175, 0.6212, 0.902], ["C", "2a", 0.1865, 0.8339, 0.2573], ["C", "2a", 0.1959, 0.7178, 0.0807], ["C", "2a", 0.2599, 0.8377, 0.8797], ["C", "2a", 0.2821, 0.0426, 0.2363], ["C", "2a", 0.2849, 0.9336, 0.0584], ["C", "2a", 0.2861, 0.729, 0.4304], ["C", "2a", 0.3182, 0.9898, 0.9566], ["C", "2a", 0.3301, 0.0902, 0.1398], ["C", "2a", 0.3601, 0.0894, 0.7502], ["H", "2a", 0.0226, 0.4565, 0.522], ["H", "2a", 0.0407, 0.63, 0.3582], ["H", "2a", 0.089, 0.5447, 0.6474], ["H", "2a", 0.0774, 0.5097, 0.1954], ["H", "2a", 0.0815, 0.3956, 0.0167], ["H", "2a", 0.1099, 0.1555, 0.412], ["H", "2a", 0.1292, 0.5075, 0.8396], ["H", "2a", 0.292, 0.2459, 0.7777], ["H", "2a", 0.3157, 0.1685, 0.2968], ["H", "2a", 0.3534, 0.0888, 0.6676], ["H", "2a", 0.3852, 0.1553, 0.9415], ["H", "2a", 0.3994, 0.2534, 0.1239], ["H", "2a", 0.4381, 0.461, 0.4681], ["H", "2a", 0.4979, 0.094, 0.7795], ["O", "2a", 0.2758, 0.8753, 0.7791], ["O", "2a", 0.3264, 0.5004, 0.4282], ["O", "2a", 0.3718, 0.8801, 0.4785]], "relaxed_in": "r²SCAN+rVV10", "starting_structure": "a measured one from the Crystallography Open Database"}, "values": {"sites": {"C1": {"Vzz_1e21_V_per_m2": 1.09, "asymmetry": 0.28}, "C2": {"Vzz_1e21_V_per_m2": -0.91, "asymmetry": 0.56}, "C3": {"Vzz_1e21_V_per_m2": 3.17, "asymmetry": 0.16}, "C4": {"Vzz_1e21_V_per_m2": 2.65, "asymmetry": 0.22}, "C5": {"Vzz_1e21_V_per_m2": 2.35, "asymmetry": 0.45}, "C6": {"Vzz_1e21_V_per_m2": 2.2, "asymmetry": 0.78}, "C7": {"Vzz_1e21_V_per_m2": 2.55, "asymmetry": 0.07}, "C8": {"Vzz_1e21_V_per_m2": -3.54, "asymmetry": 0.11}, "C9": {"Vzz_1e21_V_per_m2": 2.86, "asymmetry": 0.19}, "C10": {"Vzz_1e21_V_per_m2": 2.89, "asymmetry": 0.11}, "C11": {"Vzz_1e21_V_per_m2": 4.09, "asymmetry": 0.86}, "C12": {"Vzz_1e21_V_per_m2": 1.53, "asymmetry": 0.11}, "C13": {"Vzz_1e21_V_per_m2": 2.82, "asymmetry": 0.23}, "C14": {"Vzz_1e21_V_per_m2": 4.47, "asymmetry": 0.05}, "H1": {"Vzz_1e21_V_per_m2": 2.83, "asymmetry": 0.04, "isotope": "2H", "quadrupole_coupling_size_MHz": 0.195, "highest_NQR_line_MHz": 0.149}, "H2": {"Vzz_1e21_V_per_m2": 2.68, "asymmetry": 0.01, "isotope": "2H", "quadrupole_coupling_size_MHz": 0.185, "highest_NQR_line_MHz": 0.139}, "H3": {"Vzz_1e21_V_per_m2": 2.78, "asymmetry": 0.04, "isotope": "2H", "quadrupole_coupling_size_MHz": 0.192, "highest_NQR_line_MHz": 0.146}, "H4": {"Vzz_1e21_V_per_m2": 2.82, "asymmetry": 0.08, "isotope": "2H", "quadrupole_coupling_size_MHz": 0.195, "highest_NQR_line_MHz": 0.15}, "H5": {"Vzz_1e21_V_per_m2": 2.84, "asymmetry": 0.06, "isotope": "2H", "quadrupole_coupling_size_MHz": 0.196, "highest_NQR_line_MHz": 0.15}, "H6": {"Vzz_1e21_V_per_m2": 2.77, "asymmetry": 0.04, "isotope": "2H", "quadrupole_coupling_size_MHz": 0.192, "highest_NQR_line_MHz": 0.146}, "H7": {"Vzz_1e21_V_per_m2": 2.91, "asymmetry": 0.06, "isotope": "2H", "quadrupole_coupling_size_MHz": 0.201, "highest_NQR_line_MHz": 0.154}, "H8": {"Vzz_1e21_V_per_m2": 2.72, "asymmetry": 0.08, "isotope": "2H", "quadrupole_coupling_size_MHz": 0.188, "highest_NQR_line_MHz": 0.145}, "H9": {"Vzz_1e21_V_per_m2": 2.82, "asymmetry": 0.07, "isotope": "2H", "quadrupole_coupling_size_MHz": 0.195, "highest_NQR_line_MHz": 0.15}, "H10": {"Vzz_1e21_V_per_m2": 2.76, "asymmetry": 0.09, "isotope": "2H", "quadrupole_coupling_size_MHz": 0.191, "highest_NQR_line_MHz": 0.147}, "H11": {"Vzz_1e21_V_per_m2": 2.87, "asymmetry": 0.1, "isotope": "2H", "quadrupole_coupling_size_MHz": 0.199, "highest_NQR_line_MHz": 0.154}, "H12": {"Vzz_1e21_V_per_m2": 2.88, "asymmetry": 0.07, "isotope": "2H", "quadrupole_coupling_size_MHz": 0.199, "highest_NQR_line_MHz": 0.152}, "H13": {"Vzz_1e21_V_per_m2": 2.82, "asymmetry": 0.09, "isotope": "2H", "quadrupole_coupling_size_MHz": 0.195, "highest_NQR_line_MHz": 0.151}, "H14": {"Vzz_1e21_V_per_m2": 2.66, "asymmetry": 0.09, "isotope": "2H", "quadrupole_coupling_size_MHz": 0.184, "highest_NQR_line_MHz": 0.142}, "O1": {"Vzz_1e21_V_per_m2": 17.2, "asymmetry": 0.69, "Vzz_axis": "at 31° to its shortest bond (to C)", "isotope": "17O", "quadrupole_coupling_size_MHz": 10.6, "highest_NQR_line_MHz": 2.96}, "O2": {"Vzz_1e21_V_per_m2": 12.9, "asymmetry": 0.17, "Vzz_axis": "at 42° to the line to its nearest atom, an H", "isotope": "17O", "quadrupole_coupling_size_MHz": 8.0, "highest_NQR_line_MHz": 2.39}, "O3": {"Vzz_1e21_V_per_m2": -14.4, "asymmetry": 0.25, "Vzz_axis": "at 89° to its shortest bond (to C)", "isotope": "17O", "quadrupole_coupling_size_MHz": 8.92, "highest_NQR_line_MHz": 2.64}}}, "ground_state": {"method": "r²SCAN+rVV10", "program": "dft", "energy_above_hull_meV_per_atom": 158, "magnetic_order": "none"}, "notes_on_the_results": {"notes": ["By Löwdin's projections, O1's p orbital along the axis of Vzz holds 1.25 electrons, and the two across it 1.73 each on average; O2's p orbital along the axis of Vzz holds 1.36 electrons, and the two across it 1.74 each on average; O3's p orbital along the axis of Vzz holds 1.83 electrons, and the two across it 1.49 each on average. These counts move charge from anions to cations, so they compare only between sites with like neighbours, and to about 0.03 electron. In our tests such counts followed large changes of a gradient, but not always those of about 10%.", "Where the asymmetry is near 1, Vzz's sign and axis say little."]}, "run_times": {"this_property": ["r²SCAN+rVV10 single point with electric field gradients (62 atoms, 80 k-points): 36 s on 16 vCPUs (Intel Xeon).", "r²SCAN+rVV10 single point (62 atoms, 80 k-points): 40 s on 16 vCPUs (Intel Xeon).", "Together these used 20 vCPU-minutes."]}}